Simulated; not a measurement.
{"formula": "ScZr2FeCu2Al3", "space_group": "Amm2", "property": "Bader charges", "method": {"name": "r²SCAN, with Bader's analysis of the density", "program": "our DFT code", "known_error": "In our tests on over 100 crystals, our DFT code's and VASP's mean charges of an element differed by 0.01 e in the median, and by about 0.3 e at most, in perchlorates, where our DFT code's match a calculation with all the electrons."}, "notes": ["Sites are numbered by element in the order of the structure's list, and are given only where an element's atoms differ by 0.05 e or more.", "A Bader charge is not an oxidation state: in a salt it's usually smaller, and in an alloy it also counts how the atoms share the space.", "Our own script averages the atoms' charges, and gives any maximum of the density on a bond between two like atoms of a non-metal or metalloid to those atoms.", "Electrons between the atoms, as in an electride, count as an atom's unless the density has a maximum there.", "The remaining notes are on the crystal's structure and ground state.", "r²SCAN puts the magnetic metals Cr, Fe and Co too low in energy beside many of their compounds, so one that has been made can seem unstable, most of all where that element is among its competing phases.", "r²SCAN can give a metal moments that are too large, or that the real one lacks, and can choose the wrong order."], "values": {"mean_charges_e": {"Sc": 1.53, "Zr": 1.39, "Fe": -2.66, "Cu": -2.08, "Al": 0.83}, "charges_of_unlike_sites_e": {"Al1": 0.79, "Al2": 0.85}, "mean_basin_volumes_Å3": {"Sc": 11.4, "Zr": 15.5, "Fe": 24.8, "Cu": 22.9, "Al": 12.0}}, "structure": {"cell": {"a": 4.113, "b": 11.048, "c": 6.547}, "sites": [["Sc", "2a", 0, 0, 0], ["Zr", "4d", 0, 0.2047, 0.3715], ["Fe", "2a", 0, 0, 0.5894], ["Cu", "4e", 0.5, 0.1653, 0.0801], ["Al", "2b", 0.5, 0, 0.3437], ["Al", "4e", 0.5, 0.1223, 0.7023]], "relaxed_in": "r²SCAN", "starting_structure": "a calculated one from the Open Quantum Materials Database"}, "ground_state": {"method": "r²SCAN", "program": "our DFT code", "energy_above_hull_meV_per_atom": 65, "magnetic_order": "antiferromagnetic"}, "run_times": {"this_property": ["Our DFT code, r²SCAN single point with Bader charges (18 atoms, 360 k-points, spin-polarised): 90 s on 16 vCPUs (AMD EPYC)."]}}